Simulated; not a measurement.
{"molecule": "Pt(CO)3(py)", "what": "How tricarbonyl(pyridine)platinum ionises, takes up an electron and breaks into ions, in the gas", "formula": "C8H5NO3Pt", "ligands": {"CO": "carbonyl", "py": "pyridine"}, "about": "Each species is calculated as one molecule in vacuum, in its lowest form found. Molecules are chosen to fill series, and some have never been made.", "series": ["The ions of M(CO)3(py), in the gas", "The ions of Pt(CO)3L (L neutral), in the gas", "Ions by the loss of CO from M(CO)3(py), in the gas", "Ions by the loss of CO from Pt(CO)3L (L neutral), in the gas", "Ions by the loss of py from M(CO)3(py), in the gas", "Ions by the loss of L from Pt(CO)3L (L neutral), in the gas"], "method": {"program": "PySCF 2.15.1, with density fitting. Our own code converges most of its orbitals, by direct minimisation, moves the atoms, and does some of its sums in a faster order.", "structures": "Relaxed in ωB97X-D3(BJ) and def2-TZVP (def2-SVP on C and H past 12 atoms), with core potentials beyond Kr, and with diffuse s and p functions for an anion. Differences of its forces gave the harmonic vibrations. Hirshfeld's charges and spins rest on spherical, spin-restricted Hartree–Fock atoms in their ground configurations, with fractional fillings.", "search": "A neutral's shapes, conformers and spins were searched with the learned potential OrbMol-v2, and then with DFT. Each ion was relaxed in its likely spins, first in def2-SVP, from the neutral's structure, from forms that the potential proposed and, with up to 8 atoms, from stretched and bent ones. It's the lowest form that any start reached, even if its bonds changed. Other isomers weren't searched for, and may lie lower. For Pt(CO)2(py)⁻, a low form with other bonds that the search had passed over was then tried in ωB97M-V. Whatever its spin, such a further form is given only if, with the shared terms, it's over 0.05 eV below the first in ωB97M-V, and below it in another functional too.", "energies": "Differences of single points on those structures, with all electrons and scalar relativity (X2C), in x2c-TZVPPall with diffuse s, p and d functions (on H, x2c-TZVPall with a diffuse s). Each electronic state is the lowest found in ωB97X-D3(BJ), and the other methods start from it. Open shells are unrestricted, and so is a singlet where that was found to lower it. The main method is ωB97M-V, whose VV10 term is added after convergence, and B2GP-PLYP is a double hybrid. Each species has the spin that is lowest in ωB97M-V, unless all three other functionals put another lower. PBE0, and r²SCAN more so, tend to spread a hole or an extra electron too widely, which makes such ions too stable. An anion counts only if it holds its electron, in ωB97M-V and at its own structure, since the energy of one that doesn't depends on the basis.", "shared_terms": "Every method's value includes the same spin–orbit shift, from two-component X2C with Boettger's screening, in a split-valence basis, with 30% exact and 70% non-collinear Slater exchange, whose spin part is scaled where a transition metal's spin would otherwise change. In tests that scaling itself lowered a state by up to 0.14 eV (2% of an ionisation energy), and which states had it isn't recorded. The shift can also miss much of a degenerate level's lowering, which matters most in small radicals of heavy metals. Adiabatic values and thresholds are for 0 K, with the same unscaled zero-point energies. Vertical ones have none. An affinity is positive where the anion lies below the neutral.", "neutrals_whose_search_was_refined_in_PBE0-D3(BJ)_in_dft": ["Pt(CO)3(py)", "Pt(CO)2(py)", "CO", "Pt(CO)3", "pyridine"]}, "checks_against_measurements": ["On 24 measured vertical ionisation energies of transition metals' compounds (d⁰ and d¹⁰ halides and oxides, metallocenes and two carbonyls), ωB97M-V is off by a mean of 0.22 eV (2.3%), which passes the limit of 5% that was set beforehand, as do its trends. It had no case like this one, so this counts as unchecked.", "On 23 measured adiabatic ionisation energies of transition metals' compounds (small oxides, carbonyls, Cp compounds and three monofluorides), ωB97M-V is off by a mean of 0.22 eV (2.9%), which passes the limit of 5% that was set beforehand, as do its trends. It had no case like this one, so this counts as unchecked.", "On 36 measured adiabatic electron affinities of transition metals' compounds (mostly oxides and carbonyls, with only two halides), ωB97M-V is off by a mean of 0.20 eV (9.8%), which passes the limit of 12% that was set beforehand, as do its trends. It had no case like this one, so this counts as unchecked.", "On 14 measured vertical detachment energies (two thirds of them of metal halides' closed-shell anions), ωB97M-V is off by a mean of 0.13 eV (2.7%), but that is too few to judge. It gave no value for 1 more. Its mean signed error is -2.0%, and its largest is 0.22 eV. Its differences between related molecules are 17% off, and 5 of the 5 that are clearly not zero have the right sign. The other methods' mean errors are PBE0-D3(BJ) 11.1% on 14, r²SCAN-D4 15.0% on 14, B2GP-PLYP-D3(BJ) 5.4% on 14, CCSD(T) 1.2% on 14.", "On 16 measured thresholds of dissociative ionisation (of halomethanes, three hydrides and three carbonyls), ωB97M-V is off by a mean of 0.25 eV (2.1%), which passes the limit of 3% that was set beforehand, as do its trends. It had no case like this one, so this counts as unchecked.", "Vertical affinities and the other thresholds have no check of their own."], "check_of_the_search": "120 of these molecules, of up to 25 atoms, were drawn at random and calculated again from other starts, with twice the search. Of 63 main-group ones, 59 kept their ionisation energies and adiabatic affinity within 0.05 eV (about 0.5% of an ionisation energy), and in 1 a value changed by over 0.2 eV or only one search found the ion. Of 57 with a transition metal, 54 kept their ionisation energies and adiabatic affinity within 0.05 eV (about 0.5% of an ionisation energy), and in none a value changed by over 0.2 eV or only one search found the ion.", "check_in_a_second_code": "Psi4 1.11 repeated ωB97M-V's single points for 56 small molecules drawn at random, from its own first guess and with no search for the electronic state. Of 99 adiabatic ionisation energies and affinities, 88 agree within 0.02 eV (about 0.2% of an ionisation energy, or 1% of an affinity), and 9 differ by over 0.1 eV. In 8 of those Psi4's total energies are the higher, as they would be if it stopped in a higher state. The median difference is 0.3 meV. ", "doubts": ["Some of these results are doubtful; see the notes after them."], "ionisation": {"vertical_ionisation_energy": {"eV": {"ωB97M-V": 8.08, "PBE0-D3(BJ)": 8.07, "r²SCAN-D4": 8.03, "B2GP-PLYP-D3(BJ)": 8.35}, "agreement": "They agree on its sign, and span 0.32 eV (4% of ωB97M-V's).", "of_which_eV": {"spin–orbit": -0.07}}, "adiabatic_ionisation_energy": {"eV": {"ωB97M-V": 7.0, "PBE0-D3(BJ)": 7.04, "r²SCAN-D4": 7.14, "B2GP-PLYP-D3(BJ)": 7.21}, "agreement": "They agree on its sign, and span 0.21 eV (3% of ωB97M-V's).", "of_which_eV": {"zero-point": 0.03, "spin–orbit": 0.01}}, "the_ion's_relaxation_from_the_neutral's_structure_in_ωB97M-V_eV": -1.18, "the_orbital_that_is_emptied_in_ωB97M-V": {"percent_on": {"Pt 5d": 56, "N 2p": 16, "C 2p": 9, "O 2p": 5, "Pt 6s": 4}, "rms_radius_Å": 1.8, "without_that_electron_it_is_a": "doublet"}}, "attachment": {"adiabatic_electron_affinity": {"the_ion_is": "loosely held pieces", "eV": {"ωB97M-V": 1.15, "PBE0-D3(BJ)": 1.42, "r²SCAN-D4": 1.53, "B2GP-PLYP-D3(BJ)": 1.23}, "agreement": "They agree on its sign, and span 0.38 eV (33% of ωB97M-V's).", "of_which_eV": {"zero-point": 0.03, "spin–orbit": -0.05}}, "anion's_vertical_detachment_energy": {"the_ion_is": "loosely held pieces", "eV": {"ωB97M-V": 1.59, "PBE0-D3(BJ)": 1.83, "r²SCAN-D4": 1.95, "B2GP-PLYP-D3(BJ)": 1.71}, "agreement": "They agree on its sign, and span 0.36 eV (23% of ωB97M-V's).", "of_which_eV": {"spin–orbit": 0.01}}, "the_extra_electron's_orbital_in_the_relaxed_anion_in_ωB97M-V": {"percent_on": {"C 2p": 64, "O 2p": 24, "beyond the free atoms' filled and partly filled shells": 13}, "rms_radius_Å": 2.4, "without_that_electron_it_is_a": "singlet"}, "notes": ["At the neutral's structure, Pt(CO)3(py)⁻ isn't bound in these calculations, so no vertical affinity is given.", "Pt(CO)3(py)⁻ has 1 stretched or broken Pt–N bond (6.97 Å). Without the long bond, its pieces are C3O3Pt (Hirshfeld charge -0.91) and C5H5N (Hirshfeld charge -0.09).", "A spectrum is unlikely to show the adiabatic value, since that form is so unlike the neutral, and a barrier may lie between them.", "In the search's def2-SVP, the lowest form with the neutral's bonds is a doublet 1.0 eV higher, which may not be a minimum.", "With its dipole of 5.8 D in ωB97M-V, the neutral may hold an electron very weakly at its own structure, farther out than these bases reach."]}, "breaking": {"a_threshold_is": "The least energy that an electron has to bring, for two parts at rest in their lowest forms. An ion can appear later than that, since no barrier or rate of breaking is calculated, and attachment happens only at the molecule's resonances, which aren't calculated either. A negative threshold means that the step gives out energy. To break a bond into neutrals or an ion pair, an electron usually has to excite the molecule first, which can take several eV more than the energy given. Only the breaks that are listed were calculated, and another, such as one within a ligand or the loss of H2 or HX, may need less.", "breaks": [{"parts": [{"species": "Pt(CO)2(py)", "name": "dicarbonyl(pyridine)platinum", "spins": {"Pt(CO)2(py)": "singlet", "Pt(CO)2(py)⁺": "doublet", "Pt(CO)2(py)⁻": "doublet"}, "in_ωB97M-V_eV": {"adiabatic ionisation energy": 6.89, "adiabatic electron affinity, to Pt(CO)2(py)⁻ (as loosely held pieces)": 0.63}, "notes": ["Pt(CO)2(py)⁻ has 1 stretched or broken Pt–N bond (6.49 Å). Without the long bond, its pieces are C2O2Pt (Hirshfeld charge -0.87) and C5H5N (Hirshfeld charge -0.13).", "In ωB97M-V a doublet form of Pt(CO)2(py)⁻ with the neutral's bonds lies 0.01 eV higher at 0 K, and gives an affinity of 0.62 eV."]}, {"species": "CO", "name": "carbon monoxide", "spins": {"CO": "singlet", "CO⁺": "doublet"}, "in_ωB97M-V_eV": {"adiabatic ionisation energy": 14.21}, "notes": ["No form of CO⁻ was found that holds its electron and lies less than 1 eV above CO, in ωB97X-D3(BJ) and without zero-point energy."]}], "thresholds": [{"bond dissociation energy at 0 K": "Pt(CO)3(py) → Pt(CO)2(py) + CO", "eV": {"ωB97M-V": 0.64, "PBE0-D3(BJ)": 0.8, "r²SCAN-D4": 0.89, "B2GP-PLYP-D3(BJ)": 0.72}, "agreement": "They agree on its sign, and span 0.25 eV (39% of ωB97M-V's).", "of_which_eV": {"zero-point": -0.05, "spin–orbit": 0.06}}, {"dissociative ionisation": "e⁻ + Pt(CO)3(py) → Pt(CO)2(py)⁺ + CO + 2 e⁻", "eV": {"ωB97M-V": 7.53, "PBE0-D3(BJ)": 7.81, "r²SCAN-D4": 8.01, "B2GP-PLYP-D3(BJ)": 7.89}, "agreement": "They agree on its sign, and span 0.48 eV (6% of ωB97M-V's).", "of_which_eV": {"zero-point": -0.04, "spin–orbit": 0.04}, "dissociation_energy_of_Pt(CO)3(py)⁺_into_these_in_ωB97M-V_eV": 0.53}, {"dissociative ionisation": "e⁻ + Pt(CO)3(py) → Pt(CO)2(py) + CO⁺ + 2 e⁻", "eV": {"ωB97M-V": 14.85, "PBE0-D3(BJ)": 14.78, "r²SCAN-D4": 14.72, "B2GP-PLYP-D3(BJ)": 14.74}, "agreement": "They agree on its sign, and span 0.13 eV (1% of ωB97M-V's).", "of_which_eV": {"zero-point": -0.05, "spin–orbit": 0.06}, "dissociation_energy_of_Pt(CO)3(py)⁺_into_these_in_ωB97M-V_eV": 7.85}, {"dissociative attachment": "e⁻ + Pt(CO)3(py) → Pt(CO)2(py)⁻ (as loosely held pieces) + CO", "eV": {"ωB97M-V": 0.01, "PBE0-D3(BJ)": -0.01, "r²SCAN-D4": 0.08, "B2GP-PLYP-D3(BJ)": 0.17}, "agreement": "They leave its sign open, as one is within 0.05 eV of zero, and span 0.18 eV.", "of_which_eV": {"zero-point": -0.12, "spin–orbit": 0.09}, "dissociation_energy_of_Pt(CO)3(py)⁻_into_these_in_ωB97M-V_eV": 1.16}, {"ion pair": "e⁻ + Pt(CO)3(py) → Pt(CO)2(py)⁻ (as loosely held pieces) + CO⁺ + e⁻", "eV": {"ωB97M-V": 14.22, "PBE0-D3(BJ)": 13.97, "r²SCAN-D4": 13.91, "B2GP-PLYP-D3(BJ)": 14.19}, "agreement": "They agree on its sign, and span 0.31 eV (2% of ωB97M-V's).", "of_which_eV": {"zero-point": -0.11, "spin–orbit": 0.09}}]}, {"parts": [{"species": "Pt(CO)3", "name": "tricarbonylplatinum", "spins": {"Pt(CO)3": "singlet", "Pt(CO)3⁺": "doublet", "Pt(CO)3⁻": "doublet"}, "in_ωB97M-V_eV": {"adiabatic ionisation energy": 8.4, "adiabatic electron affinity": 1.12}}, {"species": "pyridine", "name": "pyridine", "spins": {"pyridine": "singlet", "pyridine⁺": "doublet"}, "in_ωB97M-V_eV": {"adiabatic ionisation energy": 9.12}, "notes": ["No form of pyridine⁻ was found that holds its electron and lies less than 1 eV above pyridine, in ωB97X-D3(BJ) and without zero-point energy."]}], "thresholds": [{"bond dissociation energy at 0 K": "Pt(CO)3(py) → Pt(CO)3 + pyridine", "eV": {"ωB97M-V": 0.29, "PBE0-D3(BJ)": 0.35, "r²SCAN-D4": 0.44, "B2GP-PLYP-D3(BJ)": 0.46}, "agreement": "They agree on its sign, and span 0.17 eV (59% of ωB97M-V's).", "of_which_eV": {"zero-point": -0.03, "spin–orbit": 0.07}}, {"dissociative ionisation": "e⁻ + Pt(CO)3(py) → Pt(CO)3⁺ + pyridine + 2 e⁻", "eV": {"ωB97M-V": 8.69, "PBE0-D3(BJ)": 8.92, "r²SCAN-D4": 9.15, "B2GP-PLYP-D3(BJ)": 9.12}, "agreement": "They agree on its sign, and span 0.46 eV (5% of ωB97M-V's).", "of_which_eV": {"zero-point": -0.02, "spin–orbit": 0.07}, "dissociation_energy_of_Pt(CO)3(py)⁺_into_these_in_ωB97M-V_eV": 1.69}, {"dissociative ionisation": "e⁻ + Pt(CO)3(py) → Pt(CO)3 + pyridine⁺ + 2 e⁻", "eV": {"ωB97M-V": 9.41, "PBE0-D3(BJ)": 9.29, "r²SCAN-D4": 9.25, "B2GP-PLYP-D3(BJ)": 9.58}, "agreement": "They agree on its sign, and span 0.33 eV (4% of ωB97M-V's).", "of_which_eV": {"zero-point": -0.09, "spin–orbit": 0.07}, "dissociation_energy_of_Pt(CO)3(py)⁺_into_these_in_ωB97M-V_eV": 2.41}, {"dissociative attachment": "e⁻ + Pt(CO)3(py) → Pt(CO)3⁻ + pyridine", "eV": {"ωB97M-V": -0.83, "PBE0-D3(BJ)": -1.08, "r²SCAN-D4": -1.19, "B2GP-PLYP-D3(BJ)": -0.87}, "agreement": "They agree on its sign, and span 0.36 eV (43% of ωB97M-V's).", "of_which_eV": {"zero-point": -0.04, "spin–orbit": 0.04}, "dissociation_energy_of_Pt(CO)3(py)⁻_into_these_in_ωB97M-V_eV": 0.32}, {"ion pair": "e⁻ + Pt(CO)3(py) → Pt(CO)3⁻ + pyridine⁺ + e⁻", "eV": {"ωB97M-V": 8.29, "PBE0-D3(BJ)": 7.87, "r²SCAN-D4": 7.63, "B2GP-PLYP-D3(BJ)": 8.26}, "agreement": "They agree on its sign, and span 0.66 eV (8% of ωB97M-V's).", "of_which_eV": {"zero-point": -0.1, "spin–orbit": 0.04}}]}], "notes": ["In ωB97M-V the lowest dissociative ionisation here is e⁻ + Pt(CO)3(py) → Pt(CO)2(py)⁺ + CO + 2 e⁻, at 7.53 eV. It's the lowest in the other methods too.", "In ωB97M-V the lowest dissociative attachment here is e⁻ + Pt(CO)3(py) → Pt(CO)3⁻ + pyridine, at -0.83 eV. It's the lowest in the other methods too."]}, "structures": [{"species": "Pt(CO)3(py)", "spin": "singlet", "in_ωB97X-D3(BJ)": {"parts": [{"part": "Pt", "count": 1, "Hirshfeld_charge_e": 0.11}, {"part": "CO", "count": 3, "distances_Å": {"Pt–C": 1.938}, "Hirshfeld_charge_e": -0.08}, {"part": "py", "count": 1, "distances_Å": {"Pt–N": 2.481}, "Hirshfeld_charge_e": 0.13}], "angles_degrees": {"C–Pt–C": [116, 117], "C–Pt–N": [101, 102]}, "zero_point_energy_eV": 3.105, "atoms_Å": "Pt 0.000 0.000 0.000; C 1.790 0.185 -0.718; O 2.817 0.342 -1.193; C -1.266 -0.948 -1.123; O -2.008 -1.437 -1.841; C -0.684 1.508 1.014; O -1.092 2.441 1.532; C 1.591 -1.951 2.243; C 1.831 -2.864 3.268; C 0.742 -3.487 3.875; C -0.542 -3.168 3.434; C -0.681 -2.241 2.403; N 0.362 -1.646 1.821; H 2.416 -1.440 1.739; H 2.856 -3.080 3.578; H 0.891 -4.210 4.682; H -1.427 -3.627 3.880; H -1.668 -1.960 2.024"}}, {"species": "Pt(CO)3(py)⁺", "spin": "doublet", "⟨S²⟩_in_ωB97M-V": 0.76, "starts_relaxed": {"by the learned potential": 24, "by DFT": 2}, "in_ωB97X-D3(BJ)": {"parts": [{"part": "Pt", "count": 1, "Hirshfeld_charge_e": 0.3, "Hirshfeld_spin": 0.45}, {"part": "CO", "count": 2, "distances_Å": {"Pt–C": 2.005}, "Hirshfeld_charge_e": 0.11, "Hirshfeld_spin": 0.15}, {"part": "CO", "count": 1, "distances_Å": {"Pt–C": 1.954}, "Hirshfeld_charge_e": 0.11, "Hirshfeld_spin": 0.15}, {"part": "py", "count": 1, "distances_Å": {"Pt–N": 2.17}, "Hirshfeld_charge_e": 0.36, "Hirshfeld_spin": 0.1}], "angles_degrees": {"C–Pt–C": [95, 156], "C–Pt–N": [89, 158]}, "zero_point_energy_eV": 3.135, "atoms_Å": "Pt 0.000 0.000 0.000; C 1.386 -0.999 -1.050; O 2.014 -1.680 -1.694; C -0.928 0.704 -1.569; O -1.337 1.227 -2.483; C -0.695 1.393 1.262; O -1.261 2.089 1.948; C 1.513 -1.153 2.427; C 1.785 -1.973 3.515; C 0.867 -2.967 3.853; C -0.292 -3.106 3.089; C -0.494 -2.249 2.015; N 0.396 -1.294 1.696; H 2.199 -0.359 2.122; H 2.705 -1.828 4.084; H 1.052 -3.627 4.705; H -1.038 -3.870 3.317; H -1.385 -2.318 1.387"}}, {"species": "Pt(CO)3(py)⁻", "spin": "doublet", "⟨S²⟩_in_ωB97M-V": 0.76, "starts_relaxed": {"by the learned potential": 24, "by DFT": 3}, "in_ωB97X-D3(BJ)": {"parts": [{"part": "Pt", "count": 1, "Hirshfeld_charge_e": -0.04, "Hirshfeld_spin": 0.19}, {"part": "CO", "count": 1, "distances_Å": {"Pt–C": 1.913}, "Hirshfeld_charge_e": -0.29, "Hirshfeld_spin": 0.26}, {"part": "CO", "count": 2, "distances_Å": {"Pt–C": 1.903}, "Hirshfeld_charge_e": -0.29, "Hirshfeld_spin": 0.27}, {"part": "py", "count": 1, "distances_Å": {"Pt–N": 6.975}, "Hirshfeld_charge_e": -0.09, "Hirshfeld_spin": 0.01}], "angles_degrees": {"C–Pt–C": [120], "C–Pt–N": [60, 178]}, "zero_point_energy_eV": 3.073, "atoms_Å": "Pt 0.000 0.000 0.000; C 0.431 0.359 -1.829; O 0.691 0.578 -2.939; C -1.033 -1.535 0.444; O -1.667 -2.464 0.749; C 0.600 1.184 1.364; O 0.948 1.890 2.222; C -1.064 -0.077 6.288; C -0.673 0.190 4.974; C -1.078 -0.686 3.967; C -1.856 -1.789 4.324; C -2.190 -1.962 5.668; N -1.807 -1.130 6.641; H -0.762 0.593 7.102; H -0.063 1.065 4.736; H -0.795 -0.513 2.925; H -2.193 -2.499 3.565; H -2.800 -2.818 5.981"}}], "notes_on_the_results": {"doubts": ["The methods disagree on the form of Pt(CO)2(py)⁻: another is lower in r²SCAN-D4 and B2GP-PLYP-D3(BJ), by up to 0.22 eV."]}, "run_times": ["ωB97X-D3(BJ) relaxations of a neutral species, with its vibrations, and its single points in four functionals and with spin–orbit coupling, and its ions at that structure, its Hartree–Fock orbitals and its dipole in small fields, in PySCF, 2 runs (16 to 18 atoms): 1,275 to 1,600 s each on 16 vCPUs (Intel Xeon).", "search over the ions' shapes, conformers and spins, with the learned potential OrbMol-v2, 4 runs (7 to 18 atoms): 20 to 107 s each on 4 vCPUs (AMD EPYC).", "ωB97X-D3(BJ) relaxations of a cation, with its vibrations, and its single points in four functionals and with spin–orbit coupling, in PySCF, 2 runs (16 to 18 atoms): 1,077 to 1,392 s each on 16 vCPUs (AMD EPYC, Intel Xeon).", "ωB97X-D3(BJ) relaxations of an anion, with its vibrations, and its single points in four functionals and with spin–orbit coupling, in PySCF, 2 runs (16 to 18 atoms): 1,571 to 1,828 s each on 16 vCPUs (AMD EPYC, Intel Xeon).", "ωB97X-D3(BJ) relaxations of an anion, with its vibrations, and its single points in four functionals and with spin–orbit coupling, in PySCF, 2 runs (7 to 16 atoms): 923 to 1,694 s each on 8 vCPUs (AMD EPYC, Intel Xeon).", "ωB97X-D3(BJ) relaxations of a neutral species, with its vibrations, and its single points in four functionals and with spin–orbit coupling, and its ions at that structure, its Hartree–Fock orbitals and its dipole in small fields, in PySCF, 2 runs (2 to 11 atoms): 21 to 590 s each on 4 vCPUs (AMD EPYC).", "ωB97X-D3(BJ) relaxations of a cation, with its vibrations, and its single points in four functionals and with spin–orbit coupling, in PySCF, 2 runs (2 to 11 atoms): 26 to 1,861 s each on 4 vCPUs (AMD EPYC, Intel Xeon).", "ωB97X-D3(BJ) relaxations of an anion, in PySCF, 2 runs (2 to 11 atoms): 14 to 216 s each on 4 vCPUs (AMD EPYC).", "ωB97X-D3(BJ) relaxations of a neutral species, with its vibrations, and its single points in four functionals and with spin–orbit coupling, and its ions at that structure, its Hartree–Fock orbitals and its dipole in small fields, in PySCF (7 atoms): 498 s on 8 vCPUs (AMD EPYC).", "ωB97X-D3(BJ) relaxations of a cation, with its vibrations, and its single points in four functionals and with spin–orbit coupling, in PySCF (7 atoms): 608 s on 8 vCPUs (AMD EPYC)."]}